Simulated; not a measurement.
{"formula": "BiIrS", "space_group": "P2_13", "property": "point defect", "of": {"defect": "Cl on S's site"}, "method": {"name": "DD-RSH-CAM supercell at one k-point, with the atoms held where r²SCAN left them after a search in PBEsol, and corrected for its size", "program": "VASP 6.6.1, with our DFT code for the band gap and the permittivities, and pydefect 0.10.1 for the correction", "known_error": "Seventeen donors' levels were 0.19 eV from measured ones on average, but the six deeper than 0.1 eV were 0.4 off and the worst 1.7."}, "notes": ["Charges from +1 to −1 were calculated, in a supercell of 48 atoms whose images lie 10.7 Å apart. There, at one mean-value k-point, away from Γ, VASP relaxed eight defect structures with PBEsol, and then, with r²SCAN, the best at each charge that the defect held. A relaxation stops, often at its first step in the second functional, once it is predicted to gain under 4 meV more in the first or 8 meV in the second, and that gain is counted. One that runs out of steps may have up to 50 meV left. The size correction (after Kumagai and Oba) uses a static permittivity of 26.", "Only the nearest neighbours are listed, so longer bonds may be left out.", "A shallow level's depth isn't the hybrid's own, since the model takes its mass and permittivity from the study in r²SCAN.", "The remaining notes are on the crystal's structure and ground state.", "Without spin–orbit coupling, the gap in r²SCAN of a compound of Pb, Bi or Po can be far wider than the real one, as it is in PbTe and Bi₂Te₃.", "With spin–orbit coupling a gap in r²SCAN is usually too narrow, so it needn't be nearer the real one than the gap without."], "caution": "Some of these results are doubtful; see the notes after them.", "structure": {"cell": {"a": 6.185}, "sites": [["Bi", "4a", 0.3711, 0.3711, 0.3711], ["Ir", "4a", 0.0217, 0.0217, 0.0217], ["S", "4a", 0.6175, 0.6175, 0.6175]], "relaxed_in": "r²SCAN", "starting_structure": "a calculated one from the Materials Project"}, "values": {"host_band_gap_eV": 1.2, "stable_charges": [1, 0], "further_charges_may_be_stable": true, "transition_levels": [{"charges": "+1/0", "above_valence_band_eV": 1.19, "below_conduction_band_eV": 0.01, "kind": "shallow donor"}]}, "ground_state": {"method": "r²SCAN", "program": "our DFT code", "energy_above_hull_meV_per_atom": 0, "magnetic_order": "none"}, "notes_on_the_results": {"notes": ["VASP then ran DD-RSH-CAM on two of the defect's structures and on the perfect cell, with the atoms held. Those are the states that were stable in r²SCAN or might become so, and the hybrid hasn't tested any other charge. The valence-band top is the perfect cell's highest level, moved by r²SCAN's step from its k-point to the true top, and the gap of 1.2 eV is DD-RSH-CAM's by our DFT code. These values leave out spin–orbit coupling, which narrows the ground state's gap by 0.18 eV. DD-RSH-CAM's share of exact exchange falls from 100% at short range to 5% at long range, which is the inverse of the crystal's electronic permittivity, and is half way between at 0.3 Å. Where a band edge is made of d levels whose shell isn't full, DD-RSH-CAM's gap can be far too wide: by 1 to 3 eV in the monoxides from MnO to NiO (Liu et al., 2020, J. Phys.: Condens. Matter 32, 015502). In our tests it is 0.7 eV too wide in TiO₂, whose shell is empty, and in LiCoO₂, whose cobalt has no moment, it is 6.5 eV where HSE06 gives 4.2.", "As the Fermi level rises through the gap, the defect's charge goes from +1 to 0. (+1/0) is shallow: no deeper state of its electron was found, and a hydrogen-like model with a calculated band mass of 0.54 free-electron masses binds it by roughly 0.011 eV. No negative state was found to be stable in the gap.", "Counting from the valence-band top, the study from r²SCAN's energies, in HSE06's gap of 1.4 eV, has (+1/0) shallow, about 0.011 eV from the conduction-band bottom by a hydrogen-like model.", "At a charge of +1, it has 3 Ir at 2.53 to 2.59 Å and 1 Bi at 2.79 Å, where S had 3 Ir at 2.46 Å and 1 Bi at 2.64 Å.", "In DD-RSH-CAM some of the charge is in a band at a charge of 0, so that state is left out.", "This method can miss carriers that trap themselves on low-spin Co in its oxides, so it may miss one on Ir here, and a shallow level may in truth be deep. At a charge of −1 the extra electrons spread widely from each of the search's usual starting structures that settled in PBEsol, whose conduction band lies too low. So four distorted starting structures were relaxed again at a k-point where that band lies 0.07 eV higher. None gave a settled structure with those electrons localised in the gap. A DX centre isn't ruled out.", "These further numbers aren't settled. A state at a charge of 0 isn't counted, since some of the charge is in a band. If it is counted, then by DD-RSH-CAM's own states, at +1 and 0, (+1/0) lies 0.10 eV below the conduction-band bottom. The energy of so spread an electron depends on the cell. At its one k-point, the perfect crystal's lowest empty level lies 0.22 eV above the conduction-band bottom, and the electron gains up to 0.10 eV by exchange with itself."]}, "run_times": {"this_property": ["Our DFT code, r²SCAN DFPT permittivity and Born charges with their ground state (12 atoms, 5×5×5 k-mesh, further k-points of its own for the field's response): 15 s on 16 vCPUs (AMD EPYC).", "Our DFT code, RPA@r²SCAN dielectric matrix at one q-point with its ground state (12 atoms, 4 k-points, 987 empty bands, 150 eV screening cutoff): 18 s on 16 vCPUs (AMD EPYC).", "Our DFT code, DD-RSH-CAM single point (12 atoms, 54 k-points): 34 s on 16 vCPUs (AMD EPYC).", "Our DFT code, DD-RSH-CAM's screened stand-in single point with band energies (12 atoms, 54 k-points, bands at 4 k-points): 88 s on 16 vCPUs (AMD EPYC).", "Our DFT code, r²SCAN single point (12 atoms, 54 k-points): 10 s on 4 vCPUs (AMD EPYC).", "Our DFT code, HSE06 single point with band energies (12 atoms, 54 k-points, bands at 4 k-points): 89 s on 16 vCPUs (AMD EPYC).", "Our DFT code, r²SCAN single point with band energies (12 atoms, 5×5×5 k-mesh, bands at 4 k-points): 10 s on 4 vCPUs (AMD EPYC).", "Our DFT code, r²SCAN DFPT Γ-point phonons, permittivity and Born charges with their ground state (12 atoms, 5×5×5 k-mesh, further k-points of its own for the field's response): 46 s on 16 vCPUs (AMD EPYC).", "pydefect, finite-size charge corrections, 8 runs: 2 to 3 s each on 4 vCPUs, summing to 17 s.", "Its runs, timed or not, include those on the perfect crystal, and the semilocal search for the defect's structures."]}}